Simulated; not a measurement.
{"formula": "Na5Ca2Al(PO4)4", "space_group": "Cc", "property": "orbital make-up of the electronic states", "method": {"name": "r²SCAN, with Löwdin's projections of the states", "program": "our DFT code", "known_error": "In our tests on 61 crystals, our DFT code and VASP agreed within 0.05 eV on a centre and 1 point on a share nine times in ten, but another choice of orbitals often changes a share by 10 to 60% of itself, and typically moves a centre by 0.1 eV, or by 0.3 for an early metal's d and 0.7 for a metal's p."}, "notes": ["Our DFT code projects the states on free atoms' orbitals, made orthogonal by Löwdin's method, and our own script averages over energy, so counts and shares are approximate.", "A shell's centre is the mean energy of the middle 80% of its filled states, over all its element's atoms, and its marks are the means around their 10% and 90% points. Its count includes its share of the bonds, so a formally empty shell has one too.", "What a shell has below the lowest energy that is counted, as in the 2s bands of N, O and F, is left out, so its count can be short.", "Energies are from the valence-band top, and states are counted down to −12 eV. A shell may have gaps between its marks, so its centre is a mean and needn't be a level. Weight in a distant band can pull a mark far out, and the centre too.", "The shares of the highest filled and the lowest empty state are means over any states that are degenerate with them. Those within 0.3 eV can differ, since a flatter band nearby can outweigh that state.", "The empty d shell of Ca is projected on for the shares, and not for the counts.", "The d shell of Ca is wide enough to take in part of the neighbours' states, so its weight in the filled states can be too high.", "The remaining notes are on the crystal's structure and ground state.", "The gap in r²SCAN is typically 20 to 30% too narrow, by our tests."], "caution": "Some of these results are doubtful; see the notes after them.", "structure": {"cell": {"a": 11.008, "b": 13.909, "c": 10.47, "beta": 119.09}, "sites": [["Na", "4a", 0, 0.0066, 0], ["Na", "4a", 0.0186, 0.4842, 0.512], ["Na", "4a", 0.2149, 0.1781, 0.8572], ["Na", "4a", 0.3307, 0.3694, 0.6885], ["Na", "4a", 0.3339, 0.1284, 0.6459], ["Ca", "4a", 0.3322, 0.3903, 0.1585], ["Ca", "4a", 0.3708, 0.1071, 0.2051], ["Al", "4a", 0.112, 0.2405, 0.2961], ["P", "4a", 0.0201, 0.2442, 0.5265], ["P", "4a", 0.0575, 0.2521, 0.999], ["P", "4a", 0.1799, 0.0294, 0.3479], ["P", "4a", 0.1792, 0.4557, 0.3389], ["O", "4a", 0.024, 0.0204, 0.244], ["O", "4a", 0.0234, 0.4761, 0.2424], ["O", "4a", 0.0303, 0.357, 0.9499], ["O", "4a", 0.1766, 0.2423, 0.6303], ["O", "4a", 0.2062, 0.3455, 0.3287], ["O", "4a", 0.2166, 0.236, 0.0893], ["O", "4a", 0.22, 0.1402, 0.3675], ["O", "4a", 0.2199, 0.0109, 0.9993], ["O", "4a", 0.2281, 0.4789, 0.4985], ["O", "4a", 0.2699, 0.0165, 0.7896], ["O", "4a", 0.2674, 0.4951, 0.7821], ["O", "4a", 0.4491, 0.3476, 0.0353], ["O", "4a", 0.4516, 0.166, 0.0485], ["O", "4a", 0.4935, 0.25, 0.8624], ["O", "4a", 0.4966, 0.3172, 0.3704], ["O", "4a", 0.4973, 0.2693, 0.6059]], "relaxed_in": "r²SCAN", "starting_structure": "a measured one from the Crystallography Open Database"}, "values": {"filled_shells": {"Al 3p": {"electrons_per_atom": 0.7, "centre_eV": -4.85, "lower_mark_eV": -7.7, "upper_mark_eV": -2.4}, "P 3p": {"electrons_per_atom": 1.1, "centre_eV": -4.71, "lower_mark_eV": -5.9, "upper_mark_eV": -2.6}, "O 2p": {"electrons_per_atom": 5.1, "centre_eV": -2.48, "lower_mark_eV": -5.7, "upper_mark_eV": -0.4}}, "shares_within_0.3_eV_of_the_valence_band_top_percent": {"O 2p": 98, "Ca 3d": 1, "the rest": 1}, "shares_within_0.3_eV_of_the_conduction_band_bottom_percent": {"Ca 3d": 2, "O 2p": 2, "the rest": 95}, "shares_of_the_highest_filled_state_percent": {"O 2p": 99, "the rest": 1}, "shares_of_the_lowest_empty_state_percent": {"Ca 3d": 2, "O 2p": 1, "the rest": 97}}, "ground_state": {"method": "r²SCAN", "program": "our DFT code", "energy_above_hull_meV_per_atom": 3, "magnetic_order": "none"}, "notes_on_the_results": {"notes": ["The rest of the states lies in shells that aren't named, such as most elements' outer s, or in no orbital, as between the atoms. At the conduction-band bottom it is so large that the named shells are a poor description. Most metals' empty p shells aren't projected on, so their neighbours' counts and shares take in part of that weight."]}, "run_times": {"this_property": ["Our DFT code, r²SCAN single point with density of states, 2 runs (56 atoms, 48 k-points, 294-point k-mesh for the density of states): 5.4 to 5.7 min each on 16 vCPUs (AMD EPYC).", "Of these, the runs added for the analysis of the shells (methods run: r²SCAN) used 87 vCPU-minutes.", "Of these, the runs added for the analysis of the band edges (methods run: r²SCAN) used 92 vCPU-minutes.", "A calculation may also rest on runs that weren't added for it."]}}